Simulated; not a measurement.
{"formula": "BaInAsO", "space_group": "Pmc2_1", "property": "effective masses", "method": {"name": "r²SCAN+rVV10 without spin–orbit coupling or phonons, as the bare bands' conductivity masses, averaged over each edge's carriers at 300 K", "program": "The DFT code and BoltzTraP2 26.3.1"}, "notes": ["A carrier's mass is the harmonic mean over directions.", "The distance to the next band is the least at one k-point, among the states within 0.1 eV of the edge.", "Coordinates of k are in the reciprocal axes of the conventional cell.", "The remaining notes are on the crystal's structure and ground state.", "The gap of an oxide of Zn, Cd, In or tetravalent Sn in r²SCAN+rVV10 is often half the real one."], "caution": "Some of these results are doubtful; see the notes after them.", "values": {"electron_mass_mₑ": 0.25, "electron_masses_by_direction_mₑ": {"along a": 0.12, "along b": 0.41, "along c": 0.66}, "electron_density_of_states_mass_mₑ": 0.31, "effective_density_of_conduction_states_at_300_K_per_cm3": 4.2e+18, "conduction_bottom_at": "Γ", "distance_to_the_next_conduction_band_eV": 1.28, "hole_mass_mₑ": 0.57, "hole_masses_by_direction_mₑ": {"along c": 0.22, "along a": 1.8, "along b": 4.1}, "hole_density_of_states_mass_mₑ": 1.1, "effective_density_of_valence_states_at_300_K_per_cm3": 2.8e+19, "valence_top_at": "zone-boundary point k = (0.5, 0, 0)", "distance_to_the_next_valence_band_eV": 0.4}, "structure": {"cell": {"a": 4.425, "b": 7.638, "c": 6.574}, "sites": [["Ba", "2a", 0, 0.237, 0], ["In", "2b", 0.5, 0.3653, 0.4239], ["As", "2a", 0, 0.1992, 0.5032], ["O", "2b", 0.5, 0.3933, 0.0884]], "relaxed_in": "r²SCAN+rVV10", "starting_structure": "a calculated one from the Open Quantum Materials Database"}, "ground_state": {"method": "r²SCAN+rVV10", "program": "dft", "energy_above_hull_meV_per_atom": 83, "magnetic_order": "none"}, "notes_on_the_results": {"notes": ["The gap of these bands, 0.59 eV, is well under HSE06's with spin–orbit coupling, 1.07, so a light band's mass is probably too light."], "on_the_method": {"known_error": "These bands' gap is far from HSE06's, which our tests don't cover, and a light band's mass can then be off by a factor of two or more."}}, "run_times": {"this_property": ["r²SCAN+rVV10 single point with band energies (8 atoms, 108 k-points, bands at 52 k-points): 24 s on 4 vCPUs (AMD EPYC).", "r²SCAN+rVV10 single point with band energies, 5 runs (8 atoms, 108 k-points): from 9 s (bands at 250 k-points) to 25 s (bands at 179 k-points) on 16 vCPUs (AMD EPYC), summing to 90 s.", "BoltzTraP2, band interpolation and Boltzmann transport (8 atoms, 3 bands, 698 irreducible k-points): 18 s on 4 vCPUs (AMD EPYC).", "Together these used 27 vCPU-minutes."]}}